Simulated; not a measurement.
{"material": "AlN with Fe on 4.17% of the cation sites, stress-free", "wanted": "its permittivity, stiffness and piezoelectric constants", "series": ["AlN with 2 X on cation sites, in a cell of 48 formula units, stress-free: the element X changes", "AlN with n Fe on cation sites, in a cell of 48 formula units, stress-free: the number n changes"], "method": "Plane-wave PAW DFT in our DFT code, at 0 K, in a neutral periodic cell of 48 formula units, Al46Fe2N48, with a smooth cutoff centred at 570 eV (510 in HSE06). Structures were searched with the learned potential PET-MAD, and relaxed on the forces of r²SCAN+rVV10. The cations are in one fixed quasi-random arrangement. The cell's a and c are relaxed, and it keeps its hexagonal shape. The moments of Fe start high and parallel, and there is no Hubbard U. Values in r²SCAN, PBEsol, LDA and HSE06 are each relaxed again in that functional, on its own lattice. Gaps are between the last filled and the first empty level on four k-points that include Γ, after a search for lower electronic states. Optical permittivities and Born charges are by perturbation theory, on k-points that our DFT code refines. The ions' harmonic response, the stiffness and the Berry phases are by finite differences on the k-point (¼, ¼, ¼), and in HSE06 on those four points.", "definitions": "Permittivities are relative and at fixed strain, stiffnesses are at fixed field, and piezoelectric constants are the proper ones. All are those of one domain, with no part from moving walls, hopping defects or a change of phase. Axis 3 is c, from a cation to the anion that it bonds along c, and the tensors are averaged about it. d33f = e33/C33 and e31f = e31 − e33·C13/C33 are a clamped film's, kt² = e33²/(e33² + ε₀·ε33·C33), and the sound speed is the longitudinal one at open circuit. The effective polar frequency is that at which one vibration with all the Born charges' strength would give the ions' part of the permittivity. The shifts are means along axis 3, for a field or a strain along it, and linearity is tested only there. Coordinations are Hoppe's effective ones.", "known_errors": ["Mean errors of r²SCAN+rVV10 against measurements at room temperature, with marks that were set beforehand: undoped wurtzites' stiffness, 5% on 15 values (mark 10%); undoped wurtzites' piezoelectric constants, 17% on 6 values (mark 20%); undoped wurtzites' static permittivity, 8% on 5 values (mark 15%); AlScN's stiffness, 5% on 14 values (mark 10%) and 8% on 6 changes with doping (mark 50%); AlScN's piezoelectric constants e, 10% on 11 values (mark 20%) and 22% on 2 changes with doping (mark 50%); AlScN's piezoelectric constants d, 13% on 7 values (mark 30%); d33 in wurtzite alloys other than AlScN, 57% on 4 values (mark 30%), which misses; their gain in d33, 37% on 6 changes with doping (mark 50%); AlN alloys' coupling, 36% on 7 values (mark 30%) and 65% on 2 changes with doping (mark 50%), which misses; AlN alloys' sound speed, 6% on 5 values (mark 7%) and 20% on 3 changes with doping (mark 50%); AlN alloys' static permittivity, 19% on 8 values (mark 20%); wurtzites' optical permittivity, 12% on 11 values (mark 10%) and 37% on 5 changes with doping (mark 50%), which misses.", "For AlN and its alloys alone, the sizes were off by these amounts: static permittivity −35 to +15% (9 values); constants e −13 to +24% (14 values); constants d −22 to +28% (9 values); coupling −4 to +94% (7 values); stiffness −16 to +14% (19 values); optical permittivity −6 to −3% (3 values).", "Most alloys' measured values are films' or resonators', and laboratories differ by up to about half, so that error may not all be the method's. Strained films, GaN's piezoelectric constants and hosts other than AlN, GaN and ZnO weren't checked against measurements.", "Against denser k-meshes, in three alloys, the semilocal permittivities, stiffnesses and e33 moved by 0.2% at most, and the shears' e by under 2%.", "In 8 polar cells VASP, along our DFT code's patterns of shifts, differed on average by 12.6% in the ions' part of ε33, 1.2% in e33 and 0.3% in C33.", "In 12 nitride alloys, the standard deviation between two or three quasi-random arrangements was 0 to 8% in e33, 1 to 12% in d33f and 0 to 5% in ε33."], "phases": {"wurtzite": {"static_permittivity_33": {"r²SCAN+rVV10": 9.45, "r²SCAN": 9.47, "PBEsol": 10.23, "LDA": 9.98, "HSE06": 9.39}, "static_permittivity_11": {"r²SCAN+rVV10": 8.01, "r²SCAN": 8.03, "PBEsol": 8.61, "LDA": 8.43, "HSE06": 7.93}, "optical_permittivity_33": {"r²SCAN+rVV10": 4.59, "r²SCAN": 4.57, "PBEsol": 5.07, "LDA": 4.98, "HSE06": 4.45}, "optical_permittivity_11": {"r²SCAN+rVV10": 4.38, "r²SCAN": 4.36, "PBEsol": 4.8, "LDA": 4.73, "HSE06": 4.26}, "e33_C_per_m2": {"r²SCAN+rVV10": 1.47, "r²SCAN": 1.43, "PBEsol": 1.55, "LDA": 1.61, "HSE06": 1.5}, "e31_C_per_m2": {"r²SCAN+rVV10": -0.59, "r²SCAN": -0.56, "PBEsol": -0.62, "LDA": -0.65, "HSE06": -0.59}, "e15_C_per_m2": {"r²SCAN+rVV10": -0.3, "r²SCAN": -0.29, "PBEsol": -0.32, "LDA": -0.34, "HSE06": -0.31}, "d33_pm_per_V": {"r²SCAN+rVV10": 5.1, "r²SCAN": 5.0, "PBEsol": 6.0, "LDA": 6.0, "HSE06": 5.3}, "d31_pm_per_V": {"r²SCAN+rVV10": -2.1, "r²SCAN": -2.0, "PBEsol": -2.5, "LDA": -2.5, "HSE06": -2.2}, "d15_pm_per_V": {"r²SCAN+rVV10": -2.5, "r²SCAN": -2.4, "PBEsol": -3.0, "LDA": -3.1, "HSE06": -2.6}, "d33f_pm_per_V": {"r²SCAN+rVV10": 3.9, "r²SCAN": 3.79, "PBEsol": 4.45, "LDA": 4.41, "HSE06": 4.0}, "e31f_C_per_m2": {"r²SCAN+rVV10": -1.01, "r²SCAN": -0.97, "PBEsol": -1.11, "LDA": -1.16, "HSE06": -1.04}, "thickness_coupling_kt2_percent": {"r²SCAN+rVV10": 6.4, "r²SCAN": 6.0, "PBEsol": 7.1, "LDA": 7.4, "HSE06": 6.7}, "C33_GPa": {"r²SCAN+rVV10": 378, "r²SCAN": 377, "PBEsol": 348, "LDA": 364, "HSE06": 374}, "C11_GPa": {"r²SCAN+rVV10": 400, "r²SCAN": 399, "PBEsol": 370, "LDA": 388, "HSE06": 399}, "C12_GPa": {"r²SCAN+rVV10": 141, "r²SCAN": 138, "PBEsol": 137, "LDA": 144, "HSE06": 141}, "C13_GPa": {"r²SCAN+rVV10": 110, "r²SCAN": 108, "PBEsol": 110, "LDA": 116, "HSE06": 112}, "C44_GPa": {"r²SCAN+rVV10": 119, "r²SCAN": 119, "PBEsol": 107, "LDA": 112, "HSE06": 120}, "sound_speed_along_c_km_per_s": {"r²SCAN+rVV10": 10.96, "r²SCAN": 10.95, "PBEsol": 10.59, "LDA": 10.73, "HSE06": 10.93}, "gap_eV": {"r²SCAN+rVV10": 2.2, "r²SCAN": 2.2, "PBEsol": 1.21, "LDA": 0.99, "HSE06": 3.8}, "lattice_constants_A": {"r²SCAN+rVV10": [3.109, 4.982], "r²SCAN": [3.112, 4.988], "PBEsol": [3.117, 4.991], "LDA": [3.092, 4.951], "HSE06": [3.11, 4.977]}, "what_explains_them_in_r²SCAN+rVV10": {"c_over_a": 1.602, "mean_u": 0.3816, "least_and_most_buckling_of_a_column_A": [0.55, 0.6], "volume_per_cation_site_A3": 20.85, "density_g_per_cm3": 3.36, "by_element": {"Al": {"coordination": 4.0, "bond_A": 1.889, "bader_charge_e": 2.5, "born_charge_11_33_e": [2.55, 2.7], "shift_against_N_pm_per_MV_per_cm": 0.21, "shift_against_N_pm_per_percent_of_strain": 0.93}, "Fe": {"coordination": 4.0, "bond_A": 1.958, "bader_charge_e": 1.53, "born_charge_11_33_e": [2.12, 2.36], "shift_against_N_pm_per_MV_per_cm": 0.21, "shift_against_N_pm_per_percent_of_strain": 1.3}, "N": {"coordination": 4.0, "bond_A": 1.892, "bader_charge_e": -2.46, "born_charge_11_33_e": [-2.53, -2.69]}}, "moment_muB": 10.0, "effective_polar_frequency_11_33_per_cm": [672, 617], "ions'_part_of_the_permittivity_33": {"linear": 4.86, "between fields of ±1 MV/cm": 4.86}, "with_the_ions_clamped": {"e33_C_per_m2": -0.48, "C33_GPa": 468}, "ions'_part_of_e33_C_per_m2": {"linear": 1.95, "between strains of ±0.5%": 1.95}}}}, "changes": {"from": "AlN, stress-free", "the wurtzite phase's static permittivity along c": {"r²SCAN+rVV10": 0.3, "r²SCAN": 0.3, "PBEsol": 0.44, "LDA": 0.45, "HSE06": 0.24, "methods_agree_on_the_sign": "yes"}, "the wurtzite phase's e33, in C/m²": {"r²SCAN+rVV10": -0.04, "r²SCAN": -0.03, "PBEsol": -0.04, "LDA": -0.03, "HSE06": -0.03, "methods_agree_on_the_sign": "yes"}, "the wurtzite phase's d33 with its plane clamped, in pm/V": {"r²SCAN+rVV10": -0.02, "r²SCAN": -0.02, "PBEsol": -0.03, "LDA": -0.02, "HSE06": -0.02, "methods_agree_on_the_sign": "too close to tell"}, "the wurtzite phase's thickness coupling kt², in %": {"r²SCAN+rVV10": -0.4, "r²SCAN": -0.4, "PBEsol": -0.5, "LDA": -0.5, "HSE06": -0.4, "methods_agree_on_the_sign": "yes"}, "the wurtzite phase's C33, in GPa": {"r²SCAN+rVV10": -6, "r²SCAN": -7, "PBEsol": -6, "LDA": -7, "HSE06": -7, "methods_agree_on_the_sign": "yes"}}, "r²SCAN+rVV10_structure_of_the_wurtzite_phase": {"cell_A": [[9.327, 0.0, 0.0], [0.0, 10.769, 0.0], [0.0, 0.0, 9.964]], "fractional_positions": {"Al": "0.9998 0.0002 0.0001; 0.1663 0.2503 0.9999; 0.0005 0.1668 0.2500; 0.1665 0.4168 0.2500; 0.9994 0.0004 0.5003; 0.1658 0.2512 0.5003; 0.0001 0.1667 0.7501; 0.1666 0.4169 0.7501; 0.9999 0.5000 0.0000; 0.1666 0.7494 0.0002; 0.0007 0.6663 0.2504; 0.1662 0.9162 0.2485; 0.9995 0.4999 0.5001; 0.1662 0.7489 0.5002; 0.0001 0.6664 0.7501; 0.1657 0.9161 0.7511; 0.3333 0.0001 0.9994; 0.5002 0.2502 0.0001; 0.3328 0.1673 0.2487; 0.4993 0.4157 0.2503; 0.5008 0.2507 0.5002; 0.3332 0.1677 0.7510; 0.4997 0.4166 0.7500; 0.3333 0.4999 0.0000; 0.4996 0.7499 0.9986; 0.3325 0.6663 0.2502; 0.5000 0.9176 0.2488; 0.3334 0.4998 0.4999; 0.4996 0.7494 0.5011; 0.3330 0.6665 0.7500; 0.5009 0.9165 0.7510; 0.6670 0.0003 0.0000; 0.8335 0.2499 0.0001; 0.6667 0.1668 0.2498; 0.8342 0.4156 0.2502; 0.6675 0.0003 0.5002; 0.8334 0.2497 0.5000; 0.6666 0.1667 0.7501; 0.8337 0.4162 0.7501; 0.6668 0.4994 0.9987; 0.8338 0.7503 0.9987; 0.8338 0.9180 0.2504; 0.6672 0.4989 0.5011; 0.8343 0.7507 0.5009; 0.6669 0.6665 0.7493; 0.8334 0.9170 0.7500", "Fe": "0.3331 0.0002 0.4996; 0.6667 0.6666 0.2498", "N": "0.0002 0.0009 0.1904; 0.1662 0.2506 0.1904; 0.0002 0.1668 0.4409; 0.1661 0.4175 0.4408; 0.0002 0.0001 0.6909; 0.1666 0.2503 0.6909; 0.0001 0.1667 0.9406; 0.1666 0.4168 0.9407; 0.9999 0.4999 0.1907; 0.1667 0.7493 0.1906; 0.9994 0.6660 0.4410; 0.1610 0.9136 0.4385; 0.9999 0.4999 0.6907; 0.1665 0.7499 0.6907; 0.0001 0.6663 0.9403; 0.1661 0.9162 0.9417; 0.3327 0.0006 0.1907; 0.4999 0.2495 0.1905; 0.3331 0.1727 0.4386; 0.5005 0.4172 0.4409; 0.3331 0.0001 0.6970; 0.5000 0.2500 0.6908; 0.3332 0.1673 0.9415; 0.4996 0.4166 0.9404; 0.3333 0.4998 0.1909; 0.4943 0.7525 0.1882; 0.3333 0.6665 0.4410; 0.5055 0.9137 0.4387; 0.3333 0.5000 0.6906; 0.4996 0.7502 0.6917; 0.3330 0.6663 0.9402; 0.5006 0.9169 0.9412; 0.6670 0.0004 0.1904; 0.8339 0.2493 0.1908; 0.6667 0.1667 0.4407; 0.8334 0.4161 0.4409; 0.6667 0.0001 0.6908; 0.8334 0.2497 0.6907; 0.6667 0.1669 0.9407; 0.8338 0.4163 0.9405; 0.6668 0.4941 0.1885; 0.8390 0.7532 0.1887; 0.6673 0.6660 0.4472; 0.8335 0.9170 0.4410; 0.6668 0.4993 0.6917; 0.8339 0.7504 0.6915; 0.6668 0.6665 0.9406; 0.8333 0.9171 0.9403"}}, "run_times": ["one phase's search with PET-MAD, and its r²SCAN+rVV10 relaxations in our DFT code, 2 runs (96 atoms): 160 to 214 s each on 8 vCPUs (AMD EPYC, Intel Xeon).", "r²SCAN+rVV10 relaxations and responses to fields and strains, for 1 phase, in our DFT code (96 atoms): 1,403 s on 16 vCPUs (AMD EPYC).", "the phases relaxed again in r²SCAN, in our DFT code, with steps from PET-MAD (96 atoms): 72 s on 8 vCPUs (AMD EPYC).", "r²SCAN relaxations and responses to fields and strains, for 1 phase, in our DFT code (96 atoms): 1,611 s on 16 vCPUs (Intel Xeon).", "the phases relaxed again in PBEsol, in our DFT code, with steps from PET-MAD (96 atoms): 129 s on 8 vCPUs (Intel Xeon).", "PBEsol relaxations and responses to fields and strains, for 1 phase, in our DFT code (96 atoms): 1,602 s on 16 vCPUs (Intel Xeon).", "the phases relaxed again in LDA, in our DFT code, with steps from PET-MAD (96 atoms): 44 s on 8 vCPUs (Intel Xeon).", "LDA relaxations and responses to fields and strains, for 1 phase, in our DFT code (96 atoms): 665 s on 16 vCPUs (AMD EPYC).", "HSE06 relaxations and responses to fields and strains, for 1 phase, in our DFT code (96 atoms): 9,442 s on 16 vCPUs (Intel Xeon)."]}